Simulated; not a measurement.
{"formula": "Sc5Au2Ga2", "space_group": "Cmce", "property": "relaxed structure and formation energy", "method": {"name": "r²SCAN", "program": "our DFT code", "known_error": "On alloys and other crystals with few anions or none in our tests, it missed measured formation enthalpies by 0.05 eV per atom and volumes by 1.5% on average. Its competing phases and elements may have used any of our builds. Put on one zero, their energies agreed within 0.13 meV per atom in nine of ten, but about one magnetic run in fifty ended in another state."}, "notes": ["A learned potential took the relaxation's first steps, and DFT finished it. No distortion of lower symmetry was looked for, except any that an order of spins or orbitals brings, so the crystal may be unstable against one.", "The values with spin–orbit coupling rest on a further run, with no atom moved. All the others leave it out. In our tests on six compounds, our DFT code and VASP differed by 0.01 eV per atom on average in the coupling's effect on the formation energy.", "The hull is built from a list of measured and predicted phases of these elements, in the same method. Most of those were relaxed by a learned potential and then loosely by DFT, which in a few left the potential's cell as it was.", "In our tests the cohesive energies of 22 transition metals missed by 0.4 eV per atom on average, and a compound carries its elements' errors in proportion.", "The states at the Fermi level are averaged over about 0.1 eV.", "A label such as Sc1 counts that element's sites, in the structure's order.", "The formation energy is relative to hcp Sc (ferromagnetic in r²SCAN, unlike the real metal; the moments lower that metal by about 40 meV per Sc atom), fcc Au and α-Ga.", "Our list of phases has no other structure of this formula, so none was compared."], "values": {"formation_energy_eV_per_atom": -0.709, "energy_above_hull_meV_per_atom": 30, "cohesive_energy_eV_per_atom": 4.34, "band_gap_eV": 0.0, "states_at_fermi_level_per_eV_per_atom": 0.59, "unenhanced_sommerfeld_coefficient_mJ_per_K2_per_mol_of_atoms": 1.39, "density_g_per_cm3": 6.81, "volume_Å3_per_atom": 20.53, "magnetic_order": "none", "formation_energy_with_spin_orbit_eV_per_atom": -0.729, "band_gap_with_spin_orbit_eV": 0.0, "states_at_fermi_level_with_spin_orbit_per_eV_per_atom": 0.58, "dimensions_of_bonding": 3, "is_polar": false, "nearest_neighbours_Å": {"Ga–Ga": 2.48, "Sc–Au": 2.8, "Sc–Ga": 2.8}, "neighbours": {"Sc1": "4 Ga (2 at 2.80 and 2 at 2.81 Å), 2 Au at 3.10 Å and 8 Sc (4 at 3.26 and 4 at 3.32 Å)", "Sc2": "3 Au (1 at 2.80, 1 at 2.86 and 1 at 2.87 Å), 3 Ga (1 at 2.83, 1 at 2.93 and 1 at 2.96 Å) and 8 Sc at 3.26 to 3.71 Å", "Au": "7 Sc at 2.80 to 3.10 Å", "Ga": "1 Ga at 2.48 Å and 8 Sc at 2.80 to 2.96 Å"}, "shortest_distances_of_other_pairs_Å": {"Au–Au": 3.73}, "lowest_mixture_of_other_formulas": [{"formula": "Sc3Ga2", "space_group": "I4/mcm", "share_of_atoms": 0.556, "formation_energy_eV_per_atom": -0.643, "structure_is_from": "the Materials Project"}, {"formula": "ScAu", "space_group": "Cmcm", "share_of_atoms": 0.444, "formation_energy_eV_per_atom": -0.86, "structure_is_by_analogy": true}], "energy_above_that_mixture_meV_per_atom": 30}, "structure": {"cell": {"a": 14.732, "b": 7.083, "c": 7.083}, "sites": [["Sc", "4a", 0, 0, 0], ["Sc", "16g", 0.1359, 0.1803, 0.3271], ["Au", "8d", 0.2105, 0, 0], ["Ga", "8f", 0, 0.1238, 0.624]], "relaxed_in": "r²SCAN", "before_relaxation": {"source": "a calculated one from the Alexandria database", "space_group": "Cmce", "cell": {"a": 14.795, "b": 7.12, "c": 7.125}, "sites": [["Sc", "4a", 0, 0, 0], ["Sc", "16g", 0.1356, 0.1796, 0.3267], ["Au", "8d", 0.2107, 0, 0], ["Ga", "8f", 0, 0.1246, 0.6249]]}}, "notes_on_the_results": {"notes": ["The ScAu in the mixture lies 5 meV per atom below a measured form, which is in space group Pm-3m (COD 1510291).", "No lower state came from starting with parallel or opposed spins."]}, "run_times": {"relaxation_and_ground_state": ["The learned potential PET-MAD, first guess at the structure, which DFT may not use (18 atoms): 8 s on 4 vCPUs (AMD EPYC).", "Our DFT code, r²SCAN single point, 3 runs (18 atoms): from 13 s (96 k-points, light settings) to 19 s (36 k-points, spin-polarised) on 4 vCPUs, summing to 46 s.", "Our DFT code, r²SCAN single point, 10 runs: from 13 s to 35 s (both of those: 18 atoms, 90 k-points, spin-polarised, light settings) on 16 vCPUs, summing to 3.4 min.", "Our DFT code, r²SCAN relaxation (18 atoms, 120 k-points, 6 steps): 33 s on 16 vCPUs (Intel Xeon).", "Our DFT code, r²SCAN single point with band energies (18 atoms, 144 k-points, bands at 127 k-points): 22 s on 16 vCPUs (Intel Xeon).", "Our DFT code, r²SCAN single point with density of states (18 atoms, 48 k-points, 384-point k-mesh for the density of states): 10 s on 16 vCPUs (AMD EPYC).", "Our DFT code, r²SCAN+SOC single point with density of states (18 atoms, 48 k-points, 384-point k-mesh for the density of states): 66 s on 16 vCPUs (Intel Xeon).", "Together these used 93 vCPU-minutes."]}}